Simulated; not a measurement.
{"formula": "InGa2F9", "space_group": "P321", "property": "band gap", "method": {"name": "HSE06, without phonons or spin–orbit coupling, but for the values that name the coupling", "program": "dft"}, "values": {"band_gap_eV": 6.91, "gap_type": "indirect", "valence_top_at": "A", "conduction_bottom_at": "Γ", "least_direct_gap_eV": 7.0, "least_direct_gap_at": "Γ", "band_gap_with_spin_orbit_eV": 6.91}, "structure": {"cell": {"a": 5.001, "c": 7.007}, "sites": [["In", "1a", 0, 0, 0], ["Ga", "2d", "1/3", "2/3", 0.3469], ["F", "3f", 0.6174, 0, 0.5], ["F", "6g", 0.0504, 0.3457, 0.1871]], "relaxed_in": "r²SCAN", "starting_structure": "a calculated one, made by putting other elements into a structure from the Materials Project or the Crystallography Open Database and relaxing it with the learned potential PET-OMat"}, "ground_state": {"method": "r²SCAN", "program": "dft", "energy_above_hull_meV_per_atom": 25, "band_gap_eV": 5.4, "magnetic_order": "none"}, "notes_on_the_results": {"notes": ["Spin–orbit coupling doesn't change the gap in r²SCAN on this structure, and so is taken not to change HSE06's."], "on_the_method": {"known_error": "In our tests on 19 halides to which it gave over 6 eV, HSE06 was 2 eV narrower than the measured gap on average."}}, "run_times": {"this_property": ["HSE06 single point with band energies (12 atoms, 36 k-points, bands at 3 k-points): 19 s on 16 vCPUs (AMD EPYC).", "r²SCAN+SOC single point with band energies (12 atoms, 72 k-points, with a search for the band edges over many further k-points): 19 s on 16 vCPUs (AMD EPYC).", "Together these used 10 vCPU-minutes.", "Of these, the runs added for a study of the band edges with spin–orbit coupling (methods run: r²SCAN+SOC) used 5.1 vCPU-minutes.", "A calculation may also rest on runs that weren't added for it."]}}